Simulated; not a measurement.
{"formula": "La2Ni5Cu12", "space_group": "R-3m", "property": "orbital make-up of the electronic states", "method": {"name": "r²SCAN, with Löwdin's projections of the states", "program": "our DFT code", "known_error": "In our tests on 61 crystals, our DFT code and VASP agreed within 0.05 eV on a centre and 1 point on a share nine times in ten, but another choice of orbitals often changes a share by 10 to 60% of itself, and typically moves a centre by 0.1 eV, or by 0.3 for an early metal's d and 0.7 for a metal's p."}, "notes": ["Our DFT code projects the states on free atoms' orbitals, made orthogonal by Löwdin's method, and our own script averages over energy, so counts and shares are approximate.", "A shell's centre is the mean energy of the middle 80% of its filled states, over all its element's atoms, and its marks are the means around their 10% and 90% points. Its count includes its share of the bonds, so a formally empty shell has one too.", "Energies are from the Fermi level, and states are counted down to −12 eV, or −17 for La 5d. A shell may have gaps between its marks, so its centre is a mean and needn't be a level. Weight in a distant band can pull a mark far out, and the centre too.", "Densities of states are of both spins, and are converged to about 5%, except beside narrow peaks and in dips. Those at the Fermi level are averaged over about 0.1 eV, so beside a steep edge they take in its tail.", "The rest of the states lies in shells that aren't named, such as most elements' outer s, or in no orbital, as between the atoms. Most metals' empty p shells aren't projected on, so their neighbours' counts and shares take in part of that weight.", "The d shell of La is wide enough to take in part of the neighbours' states, so its weight in the filled states and at the Fermi level can be too high.", "The f shell of La is empty in the free atom, so its count is mixed in from other states, and its weight in the filled states and at the Fermi level depends much on the projection."], "caution": "The crystal's structure or ground state is in some doubt; see the notes after the results.", "structure": {"cell": {"a": 8.505, "c": 12.346}, "sites": [["La", "6c", 0, 0, 0.3313], ["Ni", "6c", 0, 0, 0.0971], ["Ni", "9d", 0.5, 0, 0.5], ["Cu", "18f", 0.2858, 0, 0], ["Cu", "18h", 0.1642, 0.8358, 0.1767]], "relaxed_in": "r²SCAN", "starting_structure": "a calculated one from the Alexandria database"}, "values": {"filled_shells": {"La 5d": {"electrons_per_atom": 2.5, "centre_eV": -3.0, "lower_mark_eV": -5.6, "upper_mark_eV": -0.6}, "La 4f": {"electrons_per_atom": 0.2, "centre_eV": -2.2, "lower_mark_eV": -4.3, "upper_mark_eV": -0.4}, "Ni 3d": {"electrons_per_atom": 8.9, "centre_eV": -1.68, "lower_mark_eV": -3.7, "upper_mark_eV": -0.6}, "Cu 3d": {"electrons_per_atom": 9.7, "centre_eV": -3.13, "lower_mark_eV": -4.4, "upper_mark_eV": -1.8}}, "states_at_the_fermi_level_per_eV_per_atom": 0.44, "mean_states_per_eV_per_atom_in_ranges_from_the_fermi_level": {"−1.5 to 0 eV": 1.25, "−0.3 to 0 eV": 0.52, "0 to 0.3 eV": 0.42, "0 to 1.5 eV": 0.51}, "shares_at_the_fermi_level_percent": {"Ni 3d": 39, "Cu 3d": 14, "La 5d": 13, "La 4f": 1, "the rest": 33}, "states_at_the_fermi_level_per_eV_per_atom_of_its_element": {"La 5d": 0.53, "La 4f": 0.059, "Ni 3d": 0.65, "Cu 3d": 0.097}}, "ground_state": {"method": "r²SCAN", "program": "our DFT code", "energy_above_hull_meV_per_atom": 27, "magnetic_order": "ferromagnetic"}, "notes_on_the_results": {"notes": ["Within 1.5 eV of the Fermi level the density of states, per eV and atom and averaged over about 0.1 eV, is highest (2.03) at −1.35 eV. Within 1.5 eV of the Fermi level it is lowest (0.31) at +0.40 eV.", "The remaining notes are on the crystal's structure and ground state.", "DFT often gives a metal weak moments that the real one lacks, so this one's may not be real."]}, "run_times": {"this_property": ["Our DFT code, r²SCAN single point with density of states (19 atoms, 6×6×6 k-mesh, 11×11×11 k-mesh for the density of states, spin-polarised): 3.6 min on 16 vCPUs (Intel Xeon)."]}}